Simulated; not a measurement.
{"formula": "SrZn2Sb2", "space_group": "P-3m1", "property": "phonon spectrum", "method": {"name": "harmonic phonons by finite displacements in r²SCAN+rVV10", "program": "The DFT code for the forces and phonopy 4.13 for the interpolation, with our own scripts for the force constants and sums", "known_error": "In our tests on crystals that r²SCAN makes metals without moments, the entropy at 298 K was typically 2% from the measured one and at worst 13% too low (13 crystals), the highest optical frequency at Γ, without any longitudinal shift, typically 4% and at worst 14% (14), and the zone's boundary wasn't tested."}, "notes": ["The force constants are from frozen waves at 8 distinct wavevectors, on a superlattice that is at least 15 Å across. The softest waves were calculated again with more k-points.", "The electrons are smeared by 0.15 eV, which weakens any anomaly that comes from the Fermi surface.", "The sums over the modes are given whether or not the crystal survives to each temperature, and leave out anharmonicity, thermal expansion and the electrons' part.", "The k-points can move a metal's low modes far: in our tests a denser mesh raised one by half in one metal, and made a large imaginary one real in another.", "An instability that the Fermi surface causes between the calculated wavevectors could be missed, as could a weak one to a uniform strain.", "The Debye temperature is that of a Debye spectrum with the same mean frequency, and can lie far from the usual one, which rests on the sound waves.", "The dispersion's lines are in the reciprocal axes of the conventional cell, and run from Γ up to the wave that doubles the primitive cell. A point with * is interpolated, which is least sure for the lowest branches, and can make a real mode imaginary.", "A negative frequency is an imaginary one.", "The values leave out spin–orbit coupling."], "caution": "Some of these results are doubtful; see the notes after them.", "values": {"has_imaginary_modes": null, "highest_frequency_cm-1": 186, "optical_frequencies_at_gamma_cm-1": [42, 42, 98, 102, 102, 125, 141, 153, 166, 166, 172, 172], "frequencies_at_zone_boundary_cm-1": {"A": [2, 2, 49, 49, 67, 94, 101, 101, 103, 165, 165, 167, 171, 174, 174], "L": [42, 44, 65, 78, 88, 97, 103, 119, 133, 142, 160, 163, 165, 168, 171], "M": [49, 59, 60, 68, 88, 101, 105, 106, 147, 148, 151, 161, 166, 166, 170]}, "dispersion_cm-1": {"(ζ, 0, 0)": {"ζ = 0": [0, 0, 0, 42, 42, 98, 102, 102, 125, 141, 153, 166, 166, 172, 172], "ζ = 1/8*": [19, 24, 45, 47, 59, 93, 101, 106, 123, 142, 144, 165, 172, 173, 177], "ζ = 1/4": [40, 41, 57, 72, 78, 95, 102, 108, 119, 135, 145, 163, 170, 177, 185], "ζ = 3/8*": [47, 58, 60, 69, 80, 105, 106, 110, 124, 145, 149, 161, 170, 172, 179], "ζ = 1/2": [49, 59, 60, 68, 88, 101, 105, 106, 147, 148, 151, 161, 166, 166, 170]}, "(ζ, ζ, 0)": {"ζ = 0": [0, 0, 0, 42, 42, 98, 102, 102, 125, 141, 153, 166, 166, 172, 172], "ζ = 1/6*": [40, 61, 66, 71, 74, 101, 102, 106, 118, 136, 145, 166, 170, 175, 182], "ζ = 1/4": [53, 62, 64, 80, 91, 100, 104, 115, 128, 139, 145, 162, 163, 170, 177], "ζ = 1/3*": [55, 58, 58, 84, 101, 101, 107, 121, 121, 143, 143, 157, 157, 170, 177], "ζ = 1/2": [49, 59, 60, 68, 88, 101, 105, 106, 147, 148, 151, 161, 166, 166, 170]}, "(0, 0, ζ)": {"ζ = 0": [0, 0, 0, 42, 42, 98, 102, 102, 125, 141, 153, 166, 166, 172, 172], "ζ = 1/8*": [-2, -2, 23, 43, 43, 98, 102, 102, 124, 139, 160, 166, 166, 173, 173], "ζ = 1/4*": [-2, -2, 43, 46, 46, 97, 101, 101, 115, 148, 165, 165, 168, 173, 173], "ζ = 3/8*": [-1, -1, 48, 48, 60, 96, 101, 101, 106, 160, 165, 165, 172, 174, 174], "ζ = 1/2": [2, 2, 49, 49, 67, 94, 101, 101, 103, 165, 165, 167, 171, 174, 174]}}, "density_of_states": {"bin_width_cm-1": 10, "percent_of_modes": [0, 0, 1, 1, 5, 8, 8, 5, 3, 7, 11, 5, 4, 5, 8, 3, 13, 11, 2]}, "mean_frequency_cm-1": 114, "mean_frequency_by_element_cm-1": {"Sr": 106, "Zn": 118, "Sb": 115}, "debye_temperature_of_the_mean_frequency_K": 219, "widest_gap_cm-1": 0, "zero_point_energy_meV_per_atom": 21.3, "vibrational_free_energy_meV_per_atom": {"50 K": 20, "100 K": 14, "200 K": -13, "298 K": -52, "600 K": -215, "1000 K": -491}, "vibrational_entropy_J_per_K_mol_atoms": {"50 K": 6.8, "100 K": 17.8, "200 K": 33.0, "298 K": 42.5, "600 K": 59.7, "1000 K": 72.4}, "isochoric_heat_capacity_J_per_K_mol_atoms": {"50 K": 11.6, "100 K": 19.7, "200 K": 23.4, "298 K": 24.2, "600 K": 24.8, "1000 K": 24.9}, "isochoric_specific_heat_at_298_K_J_per_g_K": 0.262, "mean_on_site_force_constant_N_per_m": {"Sr": 63, "Zn": 62, "Sb": 112}, "rms_displacement_along_one_axis_at_298_K_Å": null, "rms_displacement_along_one_axis_at_0_K_Å": null, "rms_displacement_by_axis_at_298_K_Å": null}, "structure": {"cell": {"a": 4.486, "c": 7.684}, "sites": [["Sr", "1a", 0, 0, 0], ["Zn", "2d", "1/3", "2/3", 0.3669], ["Sb", "2d", "1/3", "2/3", 0.729]], "relaxed_in": "r²SCAN+rVV10", "starting_structure": "a measured one from the Crystallography Open Database"}, "ground_state": {"method": "r²SCAN+rVV10", "program": "dft", "energy_above_hull_meV_per_atom": 0, "magnetic_order": "none"}, "notes_on_the_results": {"notes": ["The mode of 2 cm⁻¹ at A is within the calculation's noise of zero, and so might be imaginary.", "The zone's boundary is listed only where a wave doubles the cell. The softest mode there has 56% of its kinetic energy on Sb, 28% on Zn and 16% on Sr, and moves the atoms mostly perpendicular to c.", "The spectrum has no gap wider than 6 cm⁻¹.", "A mode at Γ or on the zone's boundary is too soft, beside the calculation's noise, to be sure of its frequency or that it's real, so the displacements are unsettled and may be far off, and the sums at 50 to 200 K are less sure than the rest.", "It's calculated as a metal, without LO–TO splitting, so if the real crystal has a gap, the top of each band of modes may be too low.", "The remaining notes are on the crystal's structure and ground state.", "Learned potentials relaxed some other structures of this formula and put them higher, and DFT didn't calculate them, so one may still be lower.", "The ground state's bands, in r²SCAN+rVV10, touch or overlap only slightly, and that functional can close a real gap."]}, "run_times": {"this_property": ["r²SCAN+rVV10 single point, 46 runs: from 14 s (5 atoms, 2,560 k-points) to 1.8 min (10 atoms, 1,280 k-points) on 16 vCPUs (AMD EPYC), summing to 47 min.", "phonopy, phonon spectrum and thermal properties from given force constants (5 atoms): 2 s on 4 vCPUs (AMD EPYC).", "phonopy, phonon density of states from given force constants (5 atoms): 2 s on 4 vCPUs (AMD EPYC).", "phonopy, phonon dispersion from given force constants (5 atoms): 2 s on 4 vCPUs (AMD EPYC).", "Together these used 12 vCPU-hours."]}}